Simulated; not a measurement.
{"title": "Later ligand exchange, on amorphous SiO₂ with 4.1 OH per nm²: first InMe₃ binds at O–H and loses Me as CH₄; then the grafted group loses Me as CH₄ to another O–H; and in this step the grafted group loses Me as CH₄ to another O–H", "sort": "later ligand exchange", "process": "Steps of this sort occur in a precursor's half-cycle of atomic layer deposition. These molecules and this surface are one of many combinations that were calculated for comparison, and need not be a working process.", "equation": "O–H* + (O)₂InMe* → (O)₃In* + CH₄", "notation": "A star marks what is bound to the surface. The atoms before a grafted atom count the surface's hydrogens that its ligands have taken, and it may be bonded to more. Me is methyl.", "surface": "amorphous SiO₂ with 4.1 OH per nm², carrying the product of O–H* + InMe₃ → O–InMe₂* + CH₄, and then of O–H* + O–InMe₂* → (O)₂InMe* + CH₄. Its In atom is bonded to two O of the face's own", "molecules": ["InMe₃, trimethylindium (TMIn)", "CH₄, methane"], "series": [{"series": "on several surfaces: first InMe₃ binds at X–H and loses Me as CH₄; then the grafted group loses Me as CH₄ to another X–H; and in this step the grafted group loses Me as CH₄ to another X–H", "what_changes": "the surface", "here": "amorphous SiO₂ with 4.1 OH per nm²"}, {"series": "on amorphous SiO₂ with 4.1 OH per nm²: first MMe₃ binds at O–H and loses Me as CH₄; then the grafted group loses Me as CH₄ to another O–H; and in this step the grafted group loses Me as CH₄ to another O–H", "what_changes": "the central atom M", "here": "In"}, {"series": "on amorphous SiO₂ with 4.1 OH per nm²: InMe₃ loses one Me after another, the first as it arrives from the gas", "what_changes": "the number of ligands already lost", "here": 2}], "method": {"slab": "The slab was cut from a glass that the learned potential PET-MAD-S 1.6 quenched from the melt, and that r²SCAN+rVV10 relaxed to zero stress. Its lower part is held, and the cut bonds there are capped with H or OH. That potential chose which silanols to condense, and annealed the top, and r²SCAN+rVV10 then chose among several forms. This is one patch of 1.5 nm² of one glass, whose sites differ from each other and from other patches'. It has strained small rings, and hollows about 5 Å deep. The first exchange was kept to silanols with another Si's within 3.2 Å, so that a second is in reach. For this record DFT relaxed all but the 34 held atoms of the slab's 104 (InSi₂₉CH₁₃O₆₀), in a periodic cell of 12.05 by 12.04 Å at 91° (1.45 nm²) that is 27.5 Å high.", "dft": "Plane-wave PAW DFT in our DFT code, with a cutoff of 540 eV (around which the plane waves fade out), the Γ point alone, Gaussian smearing of 0.01 eV and a dipole correction. Each gas is one molecule in a box, at the same cutoff. Structures were converged on r²SCAN+rVV10's own forces, to 0.03 eV/Å unless a doubt says otherwise, by our optimiser, in which a learned potential only chooses the next point. Each energy is then a single point with a search for lower electronic states, magnetic ones included. The values in HSE06-D3(BJ), rev-vdW-DF2, RPBE and ωB97M-V are such single points on r²SCAN+rVV10's structures, and not those methods' own minima or saddles. RPBE has no dispersion term, so can put a state that dispersion binds, as it does a large adsorbed molecule, far too high.", "search": "Paths were searched with the potential PET-MAD (PET-MAD-S 1.6, learned from r²SCAN without spin), with D3(BJ) added. From 3 choices of reacting atoms it relaxed 224 poses with the bonds half made, tried to climb from 32 of them to saddles, and drove the bonds from 20 other starts, and found 38 paths, repeats included. A second learned potential made 150 further searches for saddles. The path that is given began as the second potential's proposal. 5 of the lowest paths were then tried in DFT. The record gives one that runs downhill from the gas if there is one, and otherwise the lowest, preferring those without side reactions. Each saddle has a negative curvature in DFT, and was followed down on both sides. A lower path, or another reaction altogether, may exist.", "clusters": "A value “on a cluster” is the slab's in ωB97M-V, plus the named method's less ωB97M-V's on CH11InO6Si2, which is cut from each structure around the reacting atoms, with H on its 7 cut bonds. A gas is its own cluster. Those runs are our DFT code's, all-electron and scalar-relativistic, with the functionals in x2c-TZVPPall with added diffuse functions, and with no counterpoise correction. CCSD(T) is on restricted Hartree–Fock orbitals, with a frozen core and frozen natural orbitals, in x2c-TZVPPall, and MP2 adds the step to x2c-QZVPPall with diffuse functions, without extrapolating. Whatever the cluster leaves out, such as most of a molecule's binding by dispersion, stays the hybrid's. As a test of the cut, the change from r²SCAN+rVV10 to ωB97M-V in the barrier differs by 0.01 eV between cluster and slab, or 0% of that value.", "zero_point_terms": "They are harmonic, from the vibrations of 10 atoms at and around the reacting bonds, with all the others held. Each is for r²SCAN+rVV10's own states, and needn't suit a method whose value is between others.", "warnings": "The optimiser's points go through the program's interface for dynamics, which can warn of a trajectory's energy whenever the search jumps to an unrelated structure. A real change of electronic state at a given structure shows against its single point, and is then listed as a doubt."}, "known_errors": ["This sort of step missed our check against measurements. Against 4 measured apparent activation energies, of silanes with silica's OH and of water with Al–CH₃, with zero-point terms added, r²SCAN+rVV10 was off by 0.27 eV on average (31% of their mean size), and too low in 2. On the same structures the error was 0.26 eV (30%) in HSE06-D3(BJ), 0.28 eV (33%) in rev-vdW-DF2, 0.48 eV (56%) in RPBE. Of 5 differences over 0.3 eV between those cases, r²SCAN+rVV10 had the right sign in 3, and was off by 0.45 eV (55%) on average. One reference was measured in supercritical CO₂, and one is our slope through two measured rates. No barrier of a metal precursor, or on a nitride, was checked. As a rough test of energies, one molecule's ligand exchanges in r²SCAN+rVV10 released this share of a whole cycle's measured heat, which includes the film's condensation: 72% for Al₂O₃.", "In 97 random steps of this kind, searched with one potential, a second search with twice the tries found a path more than 0.1 eV lower, or one with no barrier, in 16, where barriers averaged 0.9 eV. Three slower ones hadn't ended, and neither search can find a mechanism that wasn't among its routes.", "On our structures, mostly of non-metals, VASP's single points repeated 133 of r²SCAN+rVV10's barriers to 0.008 eV on average (1% of their mean size), and 159 reaction energies to 0.012 eV (1%). A finer k-mesh moved such values by under 0.01 eV on average (under 1%), and by 0.17 eV at most.", "Energies are electronic ones, extrapolated to no smearing, with no zero-point, thermal or entropy terms and no spin–orbit coupling. They hold for this slab and coverage, and the slab's size wasn't varied for this case."], "doubts": ["Some of these results are doubtful; see the notes after them."], "reacting_bonds": {"site_and_mechanism": "at an OH bonded to one Si, with that group's own hydrogen", "bonds_to_form": ["H93–C101", "In100–O92"], "bonds_to_break": ["O92–H93", "In100–C101"]}, "outcome": "One saddle was found on the path. After that the atoms had to be dragged into the product's bonding, and fell out of it when they were let go, so the path's end is no minimum.", "values": [{"quantity": "barrier", "definition": "The energy of the saddle less that of the path's start. In HSE06-D3(BJ), rev-vdW-DF2 and RPBE, another of the path's saddles or minima gives a larger value, which is the one given.", "eV": {"r²SCAN+rVV10": 1.37, "CCSD(T) on a cluster": 1.58, "HSE06-D3(BJ)": 1.5, "rev-vdW-DF2": 1.43, "RPBE": 1.72, "ωB97M-V": 1.56}, "agreement": "The slab's 4 methods with dispersion span 0.19 eV, or 14% of r²SCAN+rVV10's value.", "zero_point_term_to_add_eV": {"r²SCAN+rVV10": -0.14}}, {"quantity": "reaction energy", "definition": "The energy of the products apart less that of the surface before the step. It's negative where the step releases energy. The surface after was relaxed from this path's end, and may not be in its lowest form.", "eV": {"r²SCAN+rVV10": 0.45, "CCSD(T) on a cluster": 0.45, "HSE06-D3(BJ)": 0.58, "rev-vdW-DF2": 0.54, "RPBE": 0.53, "ωB97M-V": 0.46}, "agreement": "The slab's 4 methods with dispersion agree on the sign, and span 0.13 eV, or 29% of r²SCAN+rVV10's value. RPBE, without dispersion, has the same sign as r²SCAN+rVV10.", "zero_point_term_to_add_eV": {"r²SCAN+rVV10": -0.05}}], "rate_constants": {"about": "log₁₀ of rates in s⁻¹ over one saddle at one site, by harmonic transition-state theory. Each takes its method's energies, and r²SCAN+rVV10's quantum vibrations of the atoms that the zero-point terms cover, with those under 50 cm⁻¹ raised to that. The spread is that of the methods with dispersion. It isn't the whole error, since tunnelling, other paths, anharmonic motion and the other atoms' entropy are left out. None is given where a barrier is too low for the theory, or from a molecule that the method binds by under 3kT. They haven't been checked against measurements, and aren't rates of growth or etching.", "tables": [{"of": "From the path's start over the saddle. In HSE06-D3(BJ), rev-vdW-DF2 and RPBE another saddle or minimum gives a larger rise, so there the step is probably slower.", "rates": [{"celsius": 100, "log10_per_second": {"r²SCAN+rVV10": -4.3, "CCSD(T) on a cluster": -7.2, "HSE06-D3(BJ)": -5.3, "rev-vdW-DF2": -4.6, "RPBE": -5.8, "ωB97M-V": -6.9}, "spread_in_decades": 2.9}, {"celsius": 200, "log10_per_second": {"r²SCAN+rVV10": -0.8, "CCSD(T) on a cluster": -3.1, "HSE06-D3(BJ)": -1.5, "rev-vdW-DF2": -1.0, "RPBE": -2.0, "ωB97M-V": -2.8}, "spread_in_decades": 2.3}, {"celsius": 300, "log10_per_second": {"r²SCAN+rVV10": 1.5, "CCSD(T) on a cluster": -0.4, "HSE06-D3(BJ)": 0.9, "rev-vdW-DF2": 1.3, "RPBE": 0.5, "ωB97M-V": -0.2}, "spread_in_decades": 1.9}, {"celsius": 400, "log10_per_second": {"r²SCAN+rVV10": 3.1, "CCSD(T) on a cluster": 1.5, "HSE06-D3(BJ)": 2.6, "rev-vdW-DF2": 3.0, "RPBE": 2.3, "ωB97M-V": 1.7}, "spread_in_decades": 1.6}]}]}, "notes": ["Where two minima follow each other on the path, the saddle between them wasn't located. They can differ in conformation or in bonding.", "A separate search over sites and conformers found no product of this equation alone that lies more than 0.05 eV below this path's."], "states": {"about": "All of these are r²SCAN+rVV10's, unless a key names another method. An atom's number is its place in the cell, and a bonded neighbour is any atom within about 1.3 times the sum of the covalent radii, which at a saddle can be a mere contact. Energies count from the surface before the step, with any arriving gas far away. An imaginary wavenumber is from DFT's curvature along a direction that the optimiser's model gave, so its size is a lower limit. Stiff vibrations are the harmonic ones above 1300 cm⁻¹, of the atoms around the reacting bonds alone. A slab's gap and edges are those of the whole thin slab at its k-points, surface states and underside included, so they aren't the material's own. Where a molecule has no bound empty level, its LUMO is a state of its box. The dipole is the whole cell's, and is positive where its positive end is on top.", "in_order": [{"state": "the surface before the step", "is": "a minimum", "energy_eV": 0.0, "lengths_Å": {"H93–C101": 4.03, "In100–O92": 3.69, "O92–H93": 0.96, "In100–C101": 2.11}, "stiff_vibrations_per_cm": [1446, 1457, 3060, 3167, 3173, 3875], "bonded_neighbours_Å": {"O92": "H93 0.96, Si71 1.62", "H93": "O92 0.96", "In100": "O99 2.01, O96 2.04, C101 2.11", "C101": "H102 1.09, H104 1.09, H103 1.09, In100 2.11"}, "bader_charges_e": {"O92": -1.44, "H93": 0.61, "In100": 1.64, "C101": -0.34}, "gap_eV": {"r²SCAN+rVV10": 5.34, "HSE06-D3(BJ)": 6.54}, "band_edges_from_the_vacuum_eV": {"r²SCAN+rVV10": {"highest_filled": -7.47, "lowest_empty": -2.14}, "HSE06-D3(BJ)": {"highest_filled": -8.39, "lowest_empty": -1.84}}, "dipole_e_Å": -0.11}, {"state": "the path's start", "is": "a minimum", "energy_eV": -0.04, "lengths_Å": {"H93–C101": 2.9, "In100–O92": 2.54, "O92–H93": 0.96, "In100–C101": 2.12}, "stiff_vibrations_per_cm": [1450, 1457, 3057, 3151, 3159, 3840], "bonded_neighbours_Å": {"O92": "H93 0.96, Si71 1.66, In100 2.54", "H93": "O92 0.96", "In100": "O99 2.03, O96 2.05, O92 2.54, C101 2.12", "C101": "H103 1.09, H102 1.09, H104 1.09, In100 2.12"}, "bader_charges_e": {"O92": -1.42, "H93": 0.61, "In100": 1.67, "C101": -0.34}, "gap_eV": {"r²SCAN+rVV10": 5.38, "HSE06-D3(BJ)": 6.41}, "dipole_e_Å": -0.08}, {"state": "the saddle", "is": "a saddle", "energy_eV": 1.32, "lengths_Å": {"H93–C101": 1.39, "In100–O92": 2.19, "O92–H93": 1.29, "In100–C101": 2.31}, "angles_deg": {"O92–H93–C101": 162, "In100–C101–H93": 60, "H93–O92–In100": 65, "C101–In100–O92": 72}, "imaginary_wavenumber_per_cm": 1412, "stiff_vibrations_per_cm": [1307, 1390, 1430, 1637, 3014, 3082, 3137], "bonded_neighbours_Å": {"O92": "Si71 1.64, In100 2.19", "H93": "C101 1.39, In100 2.02", "In100": "O99 2.00, O96 2.02, O92 2.19, H93 2.02, C101 2.31", "C101": "H104 1.09, H102 1.09, H103 1.10, H93 1.39, In100 2.31"}, "bader_charges_e": {"O92": -1.45, "H93": 0.45, "In100": 1.88, "C101": -0.5}, "gap_eV": {"r²SCAN+rVV10": 4.76, "HSE06-D3(BJ)": 5.8}, "dipole_e_Å": -0.12}, {"state": "intermediate 1", "is": "a minimum", "energy_eV": 0.09, "lengths_Å": {"H93–C101": 1.09, "In100–O92": 2.01, "O92–H93": 2.73, "In100–C101": 2.72}}, {"state": "the path's end", "is": "no minimum, but the point to which the atoms were dragged", "energy_eV": 0.34, "lengths_Å": {"H93–C101": 1.09, "In100–O92": 2.0, "O92–H93": 3.78, "In100–C101": 3.97}, "other_bonds_since_the_reactants": "O65–In100 formed"}, {"state": "the surface after the step", "is": "a minimum", "lengths_Å": {"In100–O92": 2.01}, "bonded_neighbours_Å": {"O92": "Si71 1.62, In100 2.01", "In100": "O99 1.99, O92 2.01, O96 2.01, O65 2.50, Si71 2.80"}, "bader_charges_e": {"O92": -1.42, "In100": 1.93}, "gap_eV": {"r²SCAN+rVV10": 4.4, "HSE06-D3(BJ)": 5.64}, "band_edges_from_the_vacuum_eV": {"r²SCAN+rVV10": {"highest_filled": -8.16, "lowest_empty": -3.77}, "HSE06-D3(BJ)": {"highest_filled": -9.07, "lowest_empty": -3.43}}, "dipole_e_Å": -0.61, "other_bonds_since_the_reactants": "O65–In100 formed"}, {"state": "the leaving gas", "is": "a molecule of CH₄", "lengths_Å": {"H93–C101": 1.09}, "bonded_neighbours_Å": {"H93": "C101 1.09", "C101": "H104 1.09, H93 1.09, H102 1.09, H103 1.09"}, "bader_charges_e": {"H93": 0.0, "C101": 0.02}, "homo_lumo_gap_eV": {"r²SCAN+rVV10": 9.74, "HSE06-D3(BJ)": 10.18}}]}, "structures": {"about": "Positions in Å of the reacting groups and the atoms that hold them, with the vacuum along +z. The slab is periodic in its plane, so two bonded atoms may be printed a cell apart. The minima and saddles are r²SCAN+rVV10's.", "the path's start": "O65 10.71 1.89 13.35; Si71 10.23 0.81 14.43; O92 11.16 1.30 15.73; H93 11.12 0.79 16.54; O96 9.26 4.12 14.67; O99 11.72 5.16 15.85; In100 10.42 3.66 16.29; C101 10.05 2.89 18.23; H102 9.67 3.69 18.86; H103 9.31 2.11 18.15; H104 10.98 2.51 18.66", "the saddle": "O65 10.70 1.88 13.36; Si71 10.26 0.81 14.49; O92 11.12 1.35 15.77; H93 10.61 1.74 16.89; O96 9.24 4.11 14.62; O99 11.80 5.15 15.84; In100 10.68 3.49 15.89; C101 10.14 2.54 17.92; H102 9.14 2.96 17.95; H103 10.04 1.55 18.37; H104 10.83 3.09 18.57", "the surface after the step": "O65 10.70 1.91 13.38; Si71 10.25 0.80 14.51; O92 11.06 1.40 15.78; O96 9.25 4.10 14.58; O99 11.85 5.10 15.74; In100 10.94 3.36 15.40"}, "notes_on_the_results": {"doubts": ["The step draws O96 and O92, which are to hold In100, from 5.1 to 3.5 Å apart. Its energies include any strain of that, and may be far lower at a closer pair."]}, "run_times": ["search for the lowest product with the learned potential PET-MAD and D3(BJ), 3 runs (104 to 114 atoms): 324 to 1,011 s each on 16 vCPUs (AMD EPYC).", "first guesses at the step's saddles with the learned potential PET-MAD and D3(BJ), 3 runs (104 to 114 atoms): 475 to 1,043 s each on 16 vCPUs (AMD EPYC).", "relaxations with a learned potential, and not DFT, 3 runs (99 to 109 atoms): 14 to 51 s each on one shared H100.", "checks of the proposed structures with the learned potential PET-MAD and D3(BJ), 4 runs (104 to 114 atoms): 57 to 172 s each on 8 vCPUs (AMD EPYC).", "r²SCAN+rVV10 relaxation in our DFT code, with the learned potential PET-MAD choosing the steps, 16 runs (99 to 109 atoms): 38 to 330 s each on 16 vCPUs (AMD EPYC, Intel Xeon).", "r²SCAN+rVV10 single point in our DFT code, with a search for lower electronic states, 20 runs (99 to 109 atoms): 40 to 172 s each on 16 vCPUs (AMD EPYC, AMD EPYC 9755, Intel Xeon).", "r²SCAN+rVV10 relaxation of a molecule in our DFT code, with the learned potential PET-MAD choosing the steps, 3 runs (5 to 13 atoms): 16 to 30 s each on 8 vCPUs (AMD EPYC).", "r²SCAN+rVV10 single point of a molecule in our DFT code, with a search for lower electronic states, 3 runs (5 to 13 atoms): 23 to 30 s each on 8 vCPUs (AMD EPYC).", "search for the step's paths with the learned potential PET-MAD and D3(BJ) (104 atoms): 2,616 s on 16 vCPUs (AMD EPYC).", "searches for saddles and their ends with a learned potential, and not DFT, 3 runs (104 atoms): 36 to 215 s each on one shared H100.", "turning groups about their bonds, with no energies: 2 s on 4 vCPUs (Intel Xeon).", "r²SCAN+rVV10 search for saddles and their ends in our DFT code, with the learned potential PET-MAD choosing the steps (104 atoms): 1,765 s on 16 vCPUs (Intel Xeon).", "rev-vdW-DF2 single point of a molecule in our DFT code, with a search for lower electronic states (5 atoms): 19 s on 8 vCPUs (AMD EPYC).", "RPBE single point of a molecule in our DFT code, with a search for lower electronic states (5 atoms): 10 s on 8 vCPUs (AMD EPYC).", "HSE06-D3(BJ) single point of a molecule in our DFT code, with a search for lower electronic states (5 atoms): 17 s on 8 vCPUs (AMD EPYC).", "ωB97M-V single point of a molecule in our DFT code, with a search for lower electronic states (5 atoms): 50 s on 8 vCPUs (AMD EPYC).", "rev-vdW-DF2 single point in our DFT code, with a search for lower electronic states (104 atoms): 76 s on 16 vCPUs (Intel Xeon).", "RPBE single point in our DFT code, with a search for lower electronic states (104 atoms): 20 s on 16 vCPUs (AMD EPYC).", "HSE06-D3(BJ) single point in our DFT code, with a search for lower electronic states (104 atoms): 15 s on one H100.", "ωB97M-V single point in our DFT code, with a search for lower electronic states (104 atoms): 41 s on one H100.", "rev-vdW-DF2 single points on 3 structures in our DFT code, with a search for lower electronic states (104 atoms): 114 s on 16 vCPUs (AMD EPYC).", "RPBE single points on 3 structures in our DFT code, with a search for lower electronic states (104 atoms): 158 s on 16 vCPUs (Intel Xeon).", "HSE06-D3(BJ) single points on 3 structures in our DFT code, with a search for lower electronic states (104 atoms): 60 s on one H100.", "ωB97M-V single points on 3 structures in our DFT code, with a search for lower electronic states (104 atoms): 78 s on one H100.", "r²SCAN+rVV10 force constants by finite differences in our DFT code, 4 runs (99 to 104 atoms): 231 to 718 s each on 16 vCPUs (AMD EPYC, Intel Xeon).", "r²SCAN+rVV10 force constants by finite differences in our DFT code (5 atoms): 90 s on 8 vCPUs (AMD EPYC).", "single points of a molecule or a capped cluster in HSE06-D3(BJ), ωB97M-V, r²SCAN+rVV10, in a triple-zeta basis, in our DFT code, 5 runs (5 to 21 atoms): 6 to 67 s each on 8 vCPUs (AMD EPYC, Intel Xeon).", "CCSD(T) of a molecule or a capped cluster in a triple-zeta basis, with MP2 in a quadruple-zeta one, in our DFT code, 4 runs (16 to 21 atoms): 64 to 178 s each on 32 vCPUs (AMD EPYC, Intel Xeon).", "CCSD(T) of a molecule or a capped cluster in a triple-zeta basis, with MP2 in a quadruple-zeta one, in our DFT code (5 atoms): 5 s on 8 vCPUs (AMD EPYC)."]}